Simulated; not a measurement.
{"formula": "CuGaZrSe3", "space_group": "Cmcm", "property": "band gap", "method": {"name": "HSE06, without phonons or spin–orbit coupling, but for the values that name the coupling", "program": "dft", "known_error": "In our tests on nine compounds of Cu with an early transition metal, HSE06 was usually too wide, by 0.3 eV on average, and in two such oxides of Ag it was within 0.25."}, "notes": ["Coordinates of k are in the reciprocal axes of the conventional cell."], "values": {"band_gap_eV": 0.93, "gap_type": "indirect", "valence_top_at": "Γ", "conduction_bottom_at": "zone-boundary point k = (0, 1, 0.5)", "least_direct_gap_eV": 0.96, "least_direct_gap_at": "Γ", "band_gap_with_spin_orbit_eV": 0.92}, "structure": {"cell": {"a": 3.827, "b": 13.729, "c": 10.093}, "sites": [["Cu", "4c", 0, 0.4672, 0.25], ["Ga", "4c", 0, 0.7546, 0.25], ["Zr", "4a", 0, 0, 0], ["Se", "4c", 0, 0.0774, 0.25], ["Se", "8f", 0, 0.3658, 0.0568]], "relaxed_in": "r²SCAN", "starting_structure": "a calculated one from the Alexandria database"}, "ground_state": {"method": "r²SCAN", "program": "dft", "energy_above_hull_meV_per_atom": 135, "band_gap_eV": 0.59, "magnetic_order": "none"}, "notes_on_the_results": {"notes": ["The gap with spin–orbit coupling is HSE06's, less the 0.01 eV that the coupling takes from the gap in r²SCAN on this structure."]}, "run_times": {"this_property": ["HSE06 single point with band energies (12 atoms, 81 k-points, bands at 6 k-points): 43 s on 16 vCPUs (AMD EPYC).", "HSE06 single point (12 atoms, 81 k-points): 29 s on 16 vCPUs (AMD EPYC).", "r²SCAN+SOC single point with band energies (12 atoms, 81 k-points, with a search for the band edges over many further k-points): 20 s on 16 vCPUs (AMD EPYC).", "Together these used 25 vCPU-minutes.", "Of these, the runs added for a study of the band edges with spin–orbit coupling (methods run: r²SCAN+SOC) used 5.3 vCPU-minutes.", "A calculation may also rest on runs that weren't added for it."]}}